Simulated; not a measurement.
{"formula": "MnFeGe", "space_group": "P-3m1", "property": "dilute substitutional solute", "of": {"solute": "V"}, "method": {"name": "r²SCAN supercell, relaxed in a fixed cell and corrected for its strain", "program": "dft", "known_error": "In pure non-magnetic metals, plain r²SCAN missed 22 measured heats of solution by 0.13 eV on average and up to 0.5, 32 changes of volume by 0.6 Å³ and up to 3.8, with transition metals' the worst, and 18 bindings with a vacancy by 0.07 eV and up to 0.2, and all three heats at saturation were 0.3 to 0.7 eV too high; no compound was checked; no magnet was checked in this functional."}, "notes": ["One atom of V took the place of one of Mn or Fe or Ge in a ferrimagnetic supercell of 72 atoms that repeats every 9.8 Å, and the atoms were relaxed in the fixed cell. Each of four unlike sites was calculated.", "An element's sites are numbered in the order in which the structure lists them.", "The remaining notes are on the crystal's structure and ground state.", "r²SCAN puts the magnetic metals Cr, Fe and Co too low in energy beside many of their compounds, so one that has been made can seem unstable, most of all where that element is among its competing phases.", "r²SCAN can give a metal moments that are too large, or that the real one lacks, and can choose the wrong order.", "r²SCAN's large moments on Mn made several metals' volumes over 5% too large in our tests."], "caution": "The crystal's structure or ground state is in some doubt; see the notes after the results.", "structure": {"cell": {"a": 4.132, "c": 5.325}, "sites": [["Mn", "1a", 0, 0, 0], ["Mn", "1b", 0, 0, 0.5], ["Fe", "2d", "1/3", "2/3", 0.2014], ["Ge", "2d", "1/3", "2/3", 0.7387]], "relaxed_in": "r²SCAN", "starting_structure": "a calculated one from the Open Quantum Materials Database"}, "values": {"replaces": "Mn", "site": ["Mn", "1b", 0, 0, 0.5], "heat_of_solution_from_its_element_eV": -0.58, "chemical_potential_of_the_replaced_atom_for_that_heat_from_its_element_eV": -0.34, "heat_of_solution_at_saturation_eV": 0.1, "change_of_volume_Å3_per_solute_atom": -0.7, "solute_moment_μB": -2.0}, "ground_state": {"method": "r²SCAN", "program": "dft", "energy_above_hull_meV_per_atom": 97, "magnetic_order": "ferrimagnetic"}, "notes_on_the_results": {"notes": ["Its heat of solution on Mn2 is −0.58 eV, counted from bcc V (space group Im-3m), so dissolving it gives off heat. By these energies the host lies above a mixture of other phases, and so can't grow in equilibrium. The conditions that those would set stand in for its growth, and of them the one that favours the solute most is taken, with a chemical potential, counted from the element at 0 K, of −0.34 eV for Mn, in equilibrium with elemental Ge, solid Fe₃Ge from the Materials Project and solid Mn₄FeGe₃ from the Materials Project. The heat would be −0.57 eV on Mn1, −0.45 eV on Fe and 0.20 eV on Ge, in the growth that favours each. So those differences needn't be site preferences. The V prefers the site of Mn2 to that of Fe by 0.13 eV where the host is grown poorest in Mn or Fe, and the site of Mn2 to that of Fe by 0.06 eV where it is poorest in Ge. At saturation the heat on Mn2 is 0.10 eV, with chemical potentials, counted from the elements at 0 K, of −0.67 eV for V and −0.34 eV for Mn, in equilibrium with elemental Ge, solid Fe₃Ge from the Materials Project, solid Mn₄FeGe₃ from the Materials Project and solid V₅Ge₃ from the Materials Project. The higher the heat at saturation, the less dissolves. The host lies 86 meV per atom above its competing phases of other formulas, and is taken as level with them for the chemical potentials, which is a convention: setting them by the host and some of those phases could move a heat by many times that much.", "With the V on Mn2, relaxing moves the nearest atoms: 2 Mn by 0.03 Å inwards; 6 Ge by 0.03 Å inwards; 6 Fe by 0.03 Å outwards. The V stays on the site, and as nearest neighbours has 2 Mn at 2.63 Å, 6 Ge at 2.68 Å and 6 Fe at 2.90 Å. By the cell's stress and the host's bulk modulus, each atom of V would shrink the crystal by 0.7 Å³, or 5% of a mean atom's volume. The V has a moment of 2.04 μB, against the host's. It changes the crystal's net moment by +0.82 μB.", "On Mn1 the V would change the volume by +0.4 Å³, has a moment of 0.92 μB along the host's, and has 2 Mn at 2.62 Å, 6 Fe at 2.65 Å and 6 Ge at 2.74 Å. On Fe it would change the volume by +2.3 Å³, has a moment of 1.32 μB against the host's, and has 5 Ge at 2.50 to 2.89 Å and 6 Mn at 2.61 to 2.89 Å. On Ge it would change the volume by −5.6 Å³, has a moment of 0.39 μB along the host's, and has 5 Fe at 2.46 to 2.62 Å and 6 Mn at 2.63 to 2.93 Å.", "No site between the atoms was calculated. Each cell was relaxed again after the V had been pushed 0.3 Å off its place, so that no symmetry could hold it. That gained no more than 0.02 eV. A lower form may still have been missed. Zero-point motion and the entropy of vibrations are left out.", "The remaining notes are on the crystal's structure and ground state.", "The crystal's relaxation began in space group P6_3/mmc with 6 atoms in the primitive cell, and didn't keep that symmetry.", "The crystal lies 97 meV per atom above another structure of this formula, one built by analogy with a form of MnNiGe, in space group Pnma.", "Against the structure on which the magnetic orders were first compared, the lowest one's relaxation strains the crystal by up to 1.3% and shifts atoms by up to 0.26 Å."]}, "run_times": {"this_property": ["Choice of a supercell: 3 s on 16 vCPUs (AMD EPYC).", "r²SCAN single point (6 atoms, 1,920 k-points, spin-polarised): 42 s on 16 vCPUs (AMD EPYC).", "r²SCAN single point, 14 runs (spin-polarised): from 36 s (6 atoms, 1,920 k-points) to 6.8 min (72 atoms, 160 k-points) on 16 vCPUs (AMD EPYC), summing to 32 min.", "r²SCAN relaxation in a fixed cell, 12 runs (72 atoms, 3×3×3 k-mesh, spin-polarised): from 70 s (4 steps) to 10 min (14 steps) on 16 vCPUs (AMD EPYC), summing to 52 min.", "Together these used 23 vCPU-hours.", "Its runs, timed or not, include those on the perfect crystal, but not any shared ones behind its elements' energies and its competing phases."]}}